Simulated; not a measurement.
{"formula": "Ag2PtF6", "space_group": "R-3", "property": "large polarons", "method": {"name": "r²SCAN+rVV10, by Fröhlich's model and Feynman's solution of it, from the band masses, the Born charges and the vibrations at Γ, with the response to a field in r²SCAN", "program": "dft", "known_error": "In our tests on six simple semiconductors and halides, the electrons' coupling lay within 20% of the value that follows from measurements in five (listed by Devreese, arXiv:cond-mat/0004497) and was half of it in CuCl (whose measured phonon we took from memory), and holes, edges of d or f bands and compounds of Pb, Bi or Po weren't tested."}, "notes": ["Spin–orbit coupling is left out. Where an edge is made of the levels of Pt, other than s levels, it can change that carrier's mass severalfold, and the other values change with the mass.", "Masses are in electron masses, at the polar phonons' energy from each band edge, and α is the Fröhlich coupling. The model leaves out short-range forces, which can trap a carrier whatever its α.", "Here k is in the reciprocal vectors of the cell that is given.", "The remaining notes are on the crystal's structure and ground state.", "r²SCAN+rVV10 puts Cu's and Ag's filled d levels too high, so such a compound's gap is typically 1 to 2 eV too narrow, and can close."], "caution": "Some of these results are doubtful; see the notes after them.", "structure": {"cell": {"a": 6.052, "c": 11.534}, "sites": [["Ag", "6c", 0, 0, 0.2899], ["Pt", "3a", 0, 0, 0], ["F", "18f", 0.0412, 0.2926, 0.0879]], "relaxed_in": "r²SCAN+rVV10", "starting_structure": "a calculated one, made by putting other elements into a structure from the Materials Project or the Crystallography Open Database and relaxing it with the learned potential PET-OMat"}, "values": {"electron_frohlich_coupling": 7.23, "electron_polaron_binding_meV": null, "electron_polaron_mass_m_e": null, "hole_frohlich_coupling": 8.88, "hole_polaron_binding_meV": null, "hole_polaron_mass_m_e": null, "mean_longitudinal_polar_phonon_meV": 26}, "ground_state": {"method": "r²SCAN+rVV10", "program": "dft", "energy_above_hull_meV_per_atom": 0, "magnetic_order": "none"}, "notes_on_the_results": {"notes": ["ε∞ is 3.19 and ε₀ is 6.08, and 1/ε∞ − 1/ε₀, as a mean over directions, is 0.150. The longitudinal polar modes that screen most lie between 11 and 75 meV. One mean stands for them only roughly.", "Electrons, at the zone-boundary point k = (0, 0.5, 1): the conductivity mass is 3.6, and α uses ⟨√m⟩² = 4.0. Summed over the polar modes, α is 7.23, and with a mean phonon of 26 meV the length √(ħ/2mω) is 6.1 Å. The polaron is bound by 220 meV, and its mass is 120. With the band's anisotropy, the coupling is taken to add to the polaron's mass as α = 8.01 would in a round band. By direction and band, the masses run from about 2.5 to 10 or more, so one mass stands for them only roughly. The polaron's binding and mass count as no value, since so strongly coupled a carrier may well trap itself and hop, which a large polaron's model doesn't describe. Another valley at Γ, 0.12 eV further from the gap, is left out.", "Holes, at a point near k = (0.04, 0.5, 0.17): the conductivity mass is 5.4, and α uses ⟨√m⟩² = 5.7. Summed over the polar modes, α is 8.88, and with a mean phonon of 26 meV the length √(ħ/2mω) is 5.1 Å. The polaron is bound by 289 meV, and its mass is 400. By direction and band, the masses run from about 3.6 to 11 or more, so one mass stands for them only roughly. The polaron's binding and mass count as no value, since so strongly coupled a carrier may well trap itself and hop, which a large polaron's model doesn't describe.", "The remaining notes are on the crystal's structure and ground state.", "The crystal's relaxation moved far from the starting structure."]}, "run_times": {"this_property": ["r²SCAN+rVV10 finite-difference Γ-point phonons with their ground state (9 atoms, 162 k-points): 41 s on 16 vCPUs (AMD EPYC).", "r²SCAN DFPT permittivity and Born charges with their ground state (9 atoms, 162 k-points, further k-points of its own for the field's response): 11 s on 16 vCPUs (AMD EPYC).", "r²SCAN+rVV10 single point with band energies, 2 runs (9 atoms, 80 k-points): 7 s (bands at 393 k-points) and 9 s (bands at 189 k-points) on 16 vCPUs (AMD EPYC).", "r²SCAN+rVV10 single point with band energies, 4 runs (9 atoms, 80 k-points): from 5 s (bands at 1 k-point) to 8 s (bands at 3 k-points) on 4 vCPUs, summing to 25 s.", "Together these used 20 vCPU-minutes."]}}